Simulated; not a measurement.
{"formula": "Sc2IrO6", "space_group": "P4_2/mnm", "property": "lattice thermal conductivity", "of": {"temperature_K": 300}, "method": {"name": "the phonons' Boltzmann equation with three-phonon, four-phonon and isotope scattering but none by spins, and wave-like tunnelling between branches, on forces from r²SCAN", "program": "The DFT code, phono3py 4.13 and FourPhonon 1.3, with our own scripts for the force constants", "known_error": "In our test of r²SCAN near 300 K on 44 crystals that are bonded in three dimensions, it lay typically 13% above single crystals' measured values and 50% above polycrystals', and one in ten was off by a factor of 2. None of those was a metal or a magnet, or held hydrogen."}, "notes": ["The crystal is taken as perfectly ordered, and any mixing of its elements on one kind of site, as in a solid solution, would usually lower the conductivity, and greatly if their masses differ widely.", "The conductivity is a mean over directions, for the perfect lattice as it is at 0 K, whether or not that survives to this temperature.", "The strongest bonds set the cubic forces' share, which says little of a loosely held atom.", "The carriers' medians are weighted by the heat that each mode carries, and that of the free path needn't be the product of the other two. These medians follow whichever modes still carry the heat, so more scattering can raise them.", "Branches are counted from the lowest at each wavevector.", "The phonons' mesh has 405 wavevectors, and a listed mode's share of the heat is that of all its equivalent wavevectors together. The modes nearest Γ also stand for the longer waves that the mesh misses, so their shares, and those of the lowest frequencies, depend on the mesh.", "Tunnelling between branches is in the conductivity, and is left out of the shares of the heat and of the medians.", "The grains' walls are taken to scatter every phonon. The values by axis within one grain have the bulk crystal's tunnelling.", "An element's sites are numbered in the order in which the structure lists them.", "The heat capacity and the diffusivity too are the vibrations' alone.", "Wavevectors q are in the reciprocal axes of the conventional cell.", "The values leave out spin–orbit coupling.", "The remaining notes are on the crystal's structure and ground state.", "The ground state's band edges weren't searched for again with spin–orbit coupling, so its gap with that may be too wide. The ground state's two gaps alone don't show whether spin–orbit coupling has inverted the bands.", "The magnetic orders were compared without spin–orbit coupling, which is strong on Ir, and can change which is lowest.", "r²SCAN can choose the wrong magnetic order, or give one to a crystal that really has none."], "caution": "Some of these results are doubtful; see the notes after them.", "values": {"conductivity_W_per_m_K": 14, "conductivity_by_axis_W_per_m_K": {"a": 13, "b": 13, "c": 14}, "isotopically_pure_conductivity_W_per_m_K": 14, "conductivity_in_100_nm_grains_W_per_m_K": 7.6, "conductivity_by_axis_within_one_100_nm_grain_W_per_m_K": {"a": 8.0, "b": 8.0, "c": 6.9}, "frequency_below_which_heat_is_carried_in_100_nm_grains_cm-1": {"50%": 93, "90%": 219}, "percent_of_heat_by_the_lowest_three_branches_in_100_nm_grains": 60, "lattice_thermal_diffusivity_mm2_per_s": 5.0, "isochoric_heat_capacity_MJ_per_m3_K": 2.69, "heat_carriers": {"median_free_path_nm": 66, "median_speed_km_per_s": 3.5, "median_lifetime_ps": 18, "percent_of_heat_capacity_that_carries_half_the_heat": 0.98}, "frequency_below_which_heat_is_carried_cm-1": {"50%": 73, "90%": 155}, "percent_of_heat_by_frequency_cm-1": {"0 to 50": 29, "50 to 75": 26, "75 to 100": 17, "100 to 125": 12, "125 to 150": 5, "150 to 175": 3, "175 to 200": 2, "200 to 225": 1, "225 to 250": 1, "over 250": 5}, "percent_of_heat_by_branch": {"1": 35, "2": 23, "3": 17, "4": 5, "5": 5, "6": 3, "7 to 54": 13}, "modes_that_carry_the_most_heat": [{"branch": 1, "at": "q = (1/9, 0, 0)", "equivalent_wavevectors": 4, "frequency_cm-1": 28, "speed_km_per_s": 3.6, "lifetime_ps": 160, "percent_of_heat": 6.0}, {"branch": 3, "at": "q = (1/9, 0, 1/5)", "equivalent_wavevectors": 8, "frequency_cm-1": 74, "speed_km_per_s": 6.8, "lifetime_ps": 19, "percent_of_heat": 4.2}, {"branch": 2, "at": "q = (0, 0, 1/5)", "equivalent_wavevectors": 2, "frequency_cm-1": 26, "speed_km_per_s": 3.6, "lifetime_ps": 200, "percent_of_heat": 3.2}, {"branch": 1, "at": "q = (0, 0, 1/5)", "equivalent_wavevectors": 2, "frequency_cm-1": 26, "speed_km_per_s": 3.6, "lifetime_ps": 200, "percent_of_heat": 3.2}, {"branch": 1, "at": "q = (1/9, 0, 1/5)", "equivalent_wavevectors": 8, "frequency_cm-1": 37, "speed_km_per_s": 3.5, "lifetime_ps": 54, "percent_of_heat": 3.1}, {"branch": 3, "at": "q = (1/9, 0, 0)", "equivalent_wavevectors": 4, "frequency_cm-1": 47, "speed_km_per_s": 5.9, "lifetime_ps": 29, "percent_of_heat": 2.9}, {"branch": 3, "at": "q = (0, 0, 1/5)", "equivalent_wavevectors": 2, "frequency_cm-1": 57, "speed_km_per_s": 7.8, "lifetime_ps": 38, "percent_of_heat": 2.8}, {"branch": 1, "at": "q = (1/9, 1/9, 1/5)", "equivalent_wavevectors": 8, "frequency_cm-1": 35, "speed_km_per_s": 3.2, "lifetime_ps": 64, "percent_of_heat": 2.8}], "heat_capacity_weighted_anharmonic_linewidth_percent_of_frequency": 1.6, "cubic_forces_at_classical_thermal_displacements_percent_of_harmonic": 15, "four_phonon_percent_of_heat_carrying_phonons_scattering": 4, "tunnelling_percent_of_conductivity": 3}, "structure": {"cell": {"a": 4.741, "c": 9.351}, "sites": [["Sc", "4e", 0, 0, 0.3332], ["Ir", "2a", 0, 0, 0], ["O", "4f", 0.2887, 0.2887, 0], ["O", "8j", 0.3097, 0.3097, 0.3467]], "relaxed_in": "r²SCAN", "starting_structure": "a calculated one from the Alexandria database"}, "ground_state": {"method": "r²SCAN", "program": "dft", "energy_above_hull_meV_per_atom": 47, "magnetic_order": "antiferromagnetic"}, "notes_on_the_results": {"notes": ["The force constants were fitted to the forces in 34 randomly displaced supercells, without the long-range forces of Born charges, which couldn't be calculated.", "The forces are those of the antiferromagnetic state that was calculated, at 0 K. Its spins then have less symmetry than the crystal, so the fit averages the force constants over their domains, and misses the harmonic forces by 2.0%. Heat that the spins carry is left out, and so is their scattering of phonons. That scattering would lower the lattice's part, above all where the spins are disordered. In our test at 300 K, MnF₂, MnO and MnTe, and NiO and Fe₂O₃ with a U, came out at 0.7 to 1.4 times their measured conductivities, but Cr₂O₃ at 3.4 times.", "The conductivity would be 4% higher without four-phonon scattering, and unchanged in the relaxation-time approximation.", "Our own correction for the longest sound waves, which phono3py's mesh samples poorly, gives 15% of the conductivity.", "Tunnelling isn't calculated again for the mean values without four-phonon scattering, with one isotope of each element and in grains, but is held at 0.34 W/(m K).", "By the fitted force constants, the lowest optical mode at Γ is 100 cm⁻¹, moving the atoms mostly perpendicular to c, with 71% of its kinetic energy on Ir, 16% on Sc and 13% on O; and the lowest mode of the waves that double the cell, at Z, is 61 cm⁻¹, moving the atoms mostly perpendicular to c, with 52% of its kinetic energy on Ir, 24% on O (17% on O2) and 24% on Sc.", "A separate calculation of its harmonic spectrum, by frozen waves, found no imaginary mode at its own wavevectors.", "The remaining notes are on the crystal's structure and ground state.", "Without a U, the gap in r²SCAN of a compound with moments on an open d shell can be several times too narrow."]}, "run_times": {"this_property": ["Drawing of randomly displaced supercells: 3 s on 4 vCPUs (Intel Xeon).", "r²SCAN single point, 38 runs (spin-polarised): from 90 s (108 atoms, 18 k-points) to 11 min (180 atoms, 20 k-points) on 16 vCPUs, summing to 2.9 h.", "PBEsol+U single point, 6 runs (36 atoms, 24 k-points, spin-polarised): 38 to 64 s each on 4 vCPUs (Intel Xeon), summing to 5.0 min.", "PBEsol+U single point, 2 runs (36 atoms, spin-polarised): 16 s (96 k-points) and 21 s (128 k-points) on 16 vCPUs (AMD EPYC).", "PBEsol+U search for the lowest filling of the orbitals (36 atoms, 8 k-points, spin-polarised, light settings): 39 s on 4 vCPUs (Intel Xeon).", "PBEsol+U relaxation (36 atoms, 54 k-points, spin-polarised, 5 steps): 24 s on 16 vCPUs (AMD EPYC).", "PBEsol+U single point with band energies, 3 runs (36 atoms, 96 k-points, spin-polarised): from 19 s (bands at 14 k-points) to 61 s (bands at 90 k-points) on 16 vCPUs (AMD EPYC), summing to 1.8 min.", "phono3py and FourPhonon, phonon Boltzmann transport with three-phonon scattering and randomly sampled four-phonon processes, after a fit of force constants to given forces (18 atoms, 405 three-phonon q-points): 2.6 min on 16 vCPUs (Intel Xeon).", "Together these used 48 vCPU-hours."]}}